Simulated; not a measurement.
{"formula": "Mg6AuSn", "space_group": "P4/mmm", "property": "Bader charges", "method": {"name": "r²SCAN, with Bader's analysis of the density", "program": "our DFT code", "known_error": "In our tests on over 100 crystals, our DFT code's and VASP's mean charges of an element differed by 0.01 e in the median, and by about 0.3 e at most, in perchlorates, where our DFT code's match a calculation with all the electrons."}, "notes": ["Sites are numbered by element in the order of the structure's list, and are given only where an element's atoms differ by 0.05 e or more.", "A Bader charge is not an oxidation state: in a salt it's usually smaller, and in an alloy it also counts how the atoms share the space.", "Our own script averages the atoms' charges, and gives any maximum of the density on a bond between two like atoms of a non-metal or metalloid to those atoms.", "Electrons between the atoms, as in an electride, count as an atom's unless the density has a maximum there.", "The values leave out spin–orbit coupling."], "structure": {"cell": {"a": 4.333, "c": 8.724}, "sites": [["Mg", "1a", 0, 0, 0], ["Mg", "1b", 0, 0, 0.5], ["Mg", "4i", 0, 0.5, 0.2354], ["Au", "1c", 0.5, 0.5, 0], ["Sn", "1d", 0.5, 0.5, 0.5]], "relaxed_in": "r²SCAN", "starting_structure": "a calculated one from the Alexandria database"}, "values": {"mean_charges_e": {"Mg": 1.28, "Au": -4.53, "Sn": -3.16}, "charges_of_unlike_sites_e": {"Mg1": 1.18, "Mg2": 1.29, "Mg3": 1.31}, "mean_basin_volumes_Å3": {"Mg": 9.0, "Au": 57.2, "Sn": 52.4}}, "ground_state": {"method": "r²SCAN", "program": "our DFT code", "energy_above_hull_meV_per_atom": 82, "magnetic_order": "none"}, "run_times": {"this_property": ["Our DFT code, r²SCAN single point with Bader charges (8 atoms, 512 k-points): 29 s on 4 vCPUs (Intel Xeon)."]}}